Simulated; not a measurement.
{"series": "Core levels after adsorption of B2H6 on monoclinic HfO₂(-111)", "what_changes": "how the surface is ended", "about": "These values are gathered from the members' own records, and the series may have further members that aren't given here. A pair of members is compared in the methods that have both. The methods disagree on it if two put it in opposite orders, each by more than any stated margin, and it's otherwise too close to tell if one is within that margin. Signs are counted likewise. A percentage is null where the mean size is within the margin. Agreement between methods doesn't show that they're right.", "quantities": [{"quantity": "B 1s binding energy from the clean face's vacuum level, in eV", "methods_and_checks": ["Plane-wave PAW DFT in VASP 6.6.1, as the difference of total energies with and without a core hole, corrected on a surface for the hole's periodic images. Each functional takes the same structure, which r²SCAN+rVV10 in our DFT code relaxed, mostly from a learned potential's proposal. Each element's binding energies are tied to one measured line, so the functionals' agreement on their size shows little, and it's their changes between members that test them. The runs have a frozen core, and on our test molecules r²SCAN's 2p shifts of Al, Si, P and S were on average 6 to 7% larger than all-electron PySCF's, by up to 0.6 eV, and some metals' were off by as large a share or more. A small shift whose initial- and final-state parts nearly cancel can be off by a larger one. A member with unlike atoms of an element gives the sort that its note names. Unless the quantity names an element, that atom can be of another element from one member to the next, as the one that binds comes first. Outside metals each face has its own zero, its vacuum level, so a change of binding energy between faces includes that of their potentials, and spectra wouldn't show it as it stands. Members can differ in their site and coverage, and their own records have the known errors."], "members": [{"member": "bare monoclinic HfO₂(-111)", "note": "1s of B in B2H6, bonded to 4 H and B; its sort is unchecked against measurements", "r²SCAN": 196.04, "HSE06": 195.94, "PBEsol": 196.14}, {"member": "hydroxylated monoclinic HfO₂(-111), with 2.3 terminal OH and 2.3 bridging OH per nm²", "note": "1s of B in B2H6, bonded to 4 H and B; its sort is unchecked against measurements", "r²SCAN": 195.57, "HSE06": 195.48, "PBEsol": 195.65}], "agreement": {"margin": 0.1, "all methods": {"on_each_member's_sign": {"agree": 2, "disagree": 0}, "on_each_pair's_order": {"agree": 1, "disagree": 0}}, "HSE06 against r²SCAN": {"on_each_member's_sign": {"agree": 2, "disagree": 0}, "on_each_pair's_order": {"agree": 1, "disagree": 0}, "mean_difference": -0.095, "mean_absolute_difference_as_percent_of_the_mean_size": 0.0, "mean_absolute_difference_in_changes_between_members_as_percent_of_their_mean_size": 2.1}, "PBEsol against r²SCAN": {"on_each_member's_sign": {"agree": 2, "disagree": 0}, "on_each_pair's_order": {"agree": 1, "disagree": 0}, "mean_difference": 0.09, "mean_absolute_difference_as_percent_of_the_mean_size": 0.0, "mean_absolute_difference_in_changes_between_members_as_percent_of_their_mean_size": 4.3}}}, {"quantity": "shift from free B2H6's B bonded to 4 H and B, in eV", "methods_and_checks": ["Plane-wave PAW DFT in VASP 6.6.1, as the difference of total energies with and without a core hole, corrected on a surface for the hole's periodic images. Each functional takes the same structure, which r²SCAN+rVV10 in our DFT code relaxed, mostly from a learned potential's proposal. Each element's binding energies are tied to one measured line, so the functionals' agreement on their size shows little, and it's their changes between members that test them. The runs have a frozen core, and on our test molecules r²SCAN's 2p shifts of Al, Si, P and S were on average 6 to 7% larger than all-electron PySCF's, by up to 0.6 eV, and some metals' were off by as large a share or more. A small shift whose initial- and final-state parts nearly cancel can be off by a larger one. A member with unlike atoms of an element gives the sort that its note names. Unless the quantity names an element, that atom can be of another element from one member to the next, as the one that binds comes first. Outside metals each face has its own zero, its vacuum level, so a change of binding energy between faces includes that of their potentials, and spectra wouldn't show it as it stands. Members can differ in their site and coverage, and their own records have the known errors."], "members": [{"member": "bare monoclinic HfO₂(-111)", "note": "1s of B in B2H6, bonded to 4 H and B; counted from free B2H6's B bonded to 4 H and B; its sort is unchecked against measurements", "r²SCAN": -0.76, "HSE06": -0.71, "PBEsol": -0.87}, {"member": "hydroxylated monoclinic HfO₂(-111), with 2.3 terminal OH and 2.3 bridging OH per nm²", "note": "1s of B in B2H6, bonded to 4 H and B; counted from free B2H6's B bonded to 4 H and B; its sort is unchecked against measurements", "r²SCAN": -1.23, "HSE06": -1.16, "PBEsol": -1.36}], "agreement": {"margin": 0.1, "all methods": {"on_each_member's_sign": {"agree": 2, "disagree": 0}, "on_each_pair's_order": {"agree": 1, "disagree": 0}}, "HSE06 against r²SCAN": {"on_each_member's_sign": {"agree": 2, "disagree": 0}, "on_each_pair's_order": {"agree": 1, "disagree": 0}, "mean_difference": 0.06, "mean_absolute_difference_as_percent_of_the_mean_size": 6.0, "mean_absolute_difference_in_changes_between_members_as_percent_of_their_mean_size": 4.3}, "PBEsol against r²SCAN": {"on_each_member's_sign": {"agree": 2, "disagree": 0}, "on_each_pair's_order": {"agree": 1, "disagree": 0}, "mean_difference": -0.12, "mean_absolute_difference_as_percent_of_the_mean_size": 12.1, "mean_absolute_difference_in_changes_between_members_as_percent_of_their_mean_size": 4.3}}}, {"quantity": "shift from the substrate's own line, of a surface atom that the species has changed, in eV", "methods_and_checks": ["Plane-wave PAW DFT in VASP 6.6.1, as the difference of total energies with and without a core hole, corrected on a surface for the hole's periodic images. Each functional takes the same structure, which r²SCAN+rVV10 in our DFT code relaxed, mostly from a learned potential's proposal. Each element's binding energies are tied to one measured line, so the functionals' agreement on their size shows little, and it's their changes between members that test them. The runs have a frozen core, and on our test molecules r²SCAN's 2p shifts of Al, Si, P and S were on average 6 to 7% larger than all-electron PySCF's, by up to 0.6 eV, and some metals' were off by as large a share or more. A small shift whose initial- and final-state parts nearly cancel can be off by a larger one. A member with unlike atoms of an element gives the sort that its note names. Unless the quantity names an element, that atom can be of another element from one member to the next, as the one that binds comes first. Outside metals each face has its own zero, its vacuum level, so a change of binding energy between faces includes that of their potentials, and spectra wouldn't show it as it stands. Members can differ in their site and coverage, and their own records have the known errors."], "members": [{"member": "bare monoclinic HfO₂(-111)", "note": "4f7/2 of surface Hf bonded to 6 O and H; its sort is unchecked against measurements", "r²SCAN": 0.22, "HSE06": 0.25, "PBEsol": 0.2}, {"member": "hydroxylated monoclinic HfO₂(-111), with 2.3 terminal OH and 2.3 bridging OH per nm²", "note": "4f7/2 of surface Hf bonded to 6 O and H; its sort is unchecked against measurements", "r²SCAN": 0.18, "HSE06": 0.2, "PBEsol": 0.17}], "agreement": {"margin": 0.1, "all methods": {"on_each_member's_sign": {"agree": 2, "disagree": 0}, "on_each_pair's_order": {"agree": 0, "disagree": 0, "too_close_to_tell": 1}}, "HSE06 against r²SCAN": {"on_each_member's_sign": {"agree": 2, "disagree": 0}, "on_each_pair's_order": {"agree": 0, "disagree": 0, "too_close_to_tell": 1}, "mean_difference": 0.025, "mean_absolute_difference_as_percent_of_the_mean_size": 12.5, "mean_absolute_difference_in_changes_between_members_as_percent_of_their_mean_size": null}, "PBEsol against r²SCAN": {"on_each_member's_sign": {"agree": 2, "disagree": 0}, "on_each_pair's_order": {"agree": 0, "disagree": 0, "too_close_to_tell": 1}, "mean_difference": -0.015, "mean_absolute_difference_as_percent_of_the_mean_size": 7.5, "mean_absolute_difference_in_changes_between_members_as_percent_of_their_mean_size": null}}}]}